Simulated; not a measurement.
{"formula": "MoS2", "space_group": "R3m", "property": "a dopant's or impurity's charge states, levels and formation energy", "of": {"defect": "interstitial O"}, "series": ["Guests between the atoms in MoS2 (R3m)", "O between the atoms in different crystals"], "results": {"r²SCAN+rVV10": {"method": {"name": "r²SCAN+rVV10 supercell at one k-point, searched from several starting structures in PBEsol, corrected for its size, and set against HSE06's band edges, with the energies of the states that are stable or nearly so from a larger supercell of 96 atoms at four k-points", "program": "VASP 6.6.1 for the supercells and the alignment of the band edges, and our DFT code for the host's permittivities, gap in HSE06 and competing phases, with our own scripts for the search, the relaxations and the size correction", "known_error": "As it's run here, against 10 measured levels of interstitials (all in Si or Ge), this method was 0.08 eV off on average, or 7% of the gap (18% at worst), where guessing mid-gap is 27% off. Any that it didn't find in the gap (2) count as at its edge. That passed our mark. The tests of the method as it's run here weren't blind: the calculation, and our rules for which values count, were refined after results on those cases had been seen, though nothing was fitted to them. Formation energies were checked only for 8 interstitial 3d metals in Si, and were 0.43 eV (16%) from measured ones on average, and mostly too low.", "formation_energies": "They are VASP's, all raised by 0.08 eV, which is our DFT code's difference from it on single points at a charge of 0, each with its own elements. That is because VASP's PAW files here are lighter."}, "values": {"host_band_gap_in_HSE06_eV": 1.43, "stable_charges": [0], "further_charges_may_be_stable": true, "transition_levels": [], "formation_energy_with_fermi_level_at_valence_band_top_eV": {"0": 1.63}, "formation_energy_with_fermi_level_in_mid_gap_eV": 1.63, "growth_for_these_energies": {"favours_the_defect": "most", "chemical_potentials_from_elements_at_0_K_eV": {"O": -1.84}, "in_equilibrium_with": ["elemental S", "solid Mo₂O₄(SO₄) (structure by analogy)"]}}, "bader_charges": {"method": "Bader's partition of r²SCAN+rVV10's density in our DFT code, on VASP's structures and spins, in units of e. They are usually much smaller than formal charges.", "by_the_cell's_charge": {"0": {"guest": -1.25, "nearest_neighbours": [{"element": "S", "count": 1, "mean_charge": 0.51, "in_the_perfect_crystal": -0.66}]}}}, "second_code": {"method": "Our DFT code repeated the stable states in r²SCAN+rVV10 as single points on VASP's structures and spins, with its own PAW files and its own energies of the elements. It then searched each for a lower electronic state, with the spin free and the atoms held. The structures, the band edges, any change in a larger supercell and any hydrogen-like estimate are taken from the first calculation, so those aren't checked.", "formation_energy_from_the_elements_in_mid_gap": {"VASP_eV": -0.29, "dft_eV": -0.21, "difference_as_percent": 28.7}, "search_by_charge": {"0": "It found no state more than 0.05 eV lower."}}}, "HSE06": {"method": {"name": "HSE06 supercell at one k-point, with the atoms relaxed from where r²SCAN+rVV10 left them after a search in PBEsol, and corrected for its size, with r²SCAN+rVV10's changes of energy in a larger supercell of 96 atoms at four k-points", "program": "Our DFT code, after the semilocal runs in VASP 6.6.1, with our own scripts for the search, the relaxations and the size correction", "known_error": "As it's run here, against 9 measured levels of interstitials (all in Si or Ge), this method was 0.13 eV off on average, or 12% of the gap (28% at worst), where guessing mid-gap is 26% off. Any that it didn't find in the gap (2) count as at its edge. That missed our pass mark, since it lacked over a fifth of the levels. It gave no value for 1 more. The tests of the method as it's run here weren't blind: the calculation, and our rules for which values count, were refined after results on those cases had been seen, though nothing was fitted to them."}, "values": {"host_band_gap_eV": 1.3, "stable_charges": [0], "further_charges_may_be_stable": true, "transition_levels": []}}, "DD-RSH-CAM": {"method": {"name": "DD-RSH-CAM supercell at one k-point, with the atoms relaxed from where r²SCAN+rVV10 left them after a search in PBEsol, and corrected for its size, with r²SCAN+rVV10's changes of energy in a larger supercell of 96 atoms at four k-points", "program": "Our DFT code, after the semilocal runs in VASP 6.6.1, with our own scripts for the search, the relaxations and the size correction", "known_error": "As it's run here, against 9 measured levels of interstitials (all in Si or Ge), this method was 0.23 eV off on average, or 20% of the gap (54% at worst), and mostly too high, where guessing mid-gap is 26% off. Any that it didn't find in the gap (2) count as at its edge. That missed our pass mark, since it lacked over a fifth of the levels. It gave no value for 1 more. The tests of the method as it's run here weren't blind: the calculation, and our rules for which values count, were refined after results on those cases had been seen, though nothing was fitted to them."}, "values": {"host_band_gap_eV": 1.32, "stable_charges": [0], "further_charges_may_be_stable": true, "transition_levels": []}}}, "agreement": "The functionals r²SCAN+rVV10, HSE06 and DD-RSH-CAM agree that this defect stays neutral, with no donor or acceptor level. Further charges may be stable in each. These results aren't independent: the hybrids start from r²SCAN+rVV10's structures and spins, or from each other's, and try no other charge, and r²SCAN+rVV10 takes HSE06's band edges.", "formation_energy_from_the_elements_in_mid_gap": {"about": "The guest comes from its element at 0 K, and any atom that it replaces returns to its own, so no compound limits their chemical potentials. The Fermi level is in the middle of HSE06's gap, and each method has its own lowest charge there. The elements have r²SCAN's structures and magnetic orders in each method, but for weak moments and moves worth under 0.05 eV, and any change that r²SCAN found in a larger supercell is added in each. Unless it's noted otherwise, the r²SCAN and rev-vdW-DF2 values are VASP's, shifted by our DFT code's difference from it on single points in r²SCAN. The HSE06 value comes from the same code and supercells as its levels, with no dispersion forces. The rev-vdW-DF2 value comes from single points in VASP on r²SCAN's structures and spins, at each charge within 0.5 eV of the lowest in r²SCAN. HSE06's and rev-vdW-DF2's formation energies haven't been checked against measurements.", "r²SCAN+rVV10": {"program": "VASP, shifted towards our DFT code", "charge": 0, "energy_eV": -0.21}, "HSE06": {"program": "our DFT code", "charge": 0, "energy_eV": 0.06, "by_charge_with_fermi_level_at_valence_band_top_eV": {"0": 0.06}}, "rev-vdW-DF2": {"program": "VASP, shifted towards our DFT code", "charge": 0, "energy_eV": -0.22}, "agreement": {"on_the_sign": "too near zero to tell", "spread_eV": 0.28, "spread_as_percent_of_the_mean_size": 171}}, "explaining_quantities": {"about": "These are for the first supercell, and the charges that came out stable, except those whose energy is only an estimate. Each functional relaxes from the last one's structure, and stops once it's predicted to gain under 8 meV more (16 in r²SCAN, after its first step), so distances may be a few hundredths of an Å off its own minimum, or still the last one's. One k-point can split bonds that should be equal, by as much as 6% for a soft centre in a narrow gap, and so a splitting of that size doesn't show a real distortion. A guest's move off its site may be false too. Orbitals are Kohn–Sham ones at the supercell's one k-point, which misses the band edges, and count from that functional's own valence-band top with no correction for the cell's charge, so they aren't transition levels. The nearest atoms needn't all be bonded.", "host_band_edges_on_r²SCAN+rVV10's_structure_with_the_mean_potentials_aligned": {"r²SCAN+rVV10": {"valence_band_top_eV": 0.0, "conduction_band_bottom_eV": 1.03}, "HSE06": {"valence_band_top_eV": -0.29, "conduction_band_bottom_eV": 1.14}}, "host_static_permittivity_in_r²SCAN_principal_values": [5.9, 14.9, 14.9], "r²SCAN+rVV10": {"moments_and_shares": "within VASP's atomic spheres", "by_charge": {"0": {"no_atom_moved_in_this_functional": true, "nearest_atoms_Å": {"S": [1.48, 2.63, 2.64, 2.65]}, "largest_move_of_a_host_atom_Å": 0.23, "the_cell's_moment_μB": 0, "highest_filled_orbital": {"eV": -0.52, "percent_on_the_guest": 1}, "lowest_empty_orbital": {"eV": 1.13, "percent_on_the_guest": 0}}}}, "HSE06": {"moments_and_shares": "Hirshfeld's and Voronoi's, in our DFT code", "by_charge": {"0": {"nearest_atoms_Å": {"S": [1.45, 2.68, 2.68, 2.69]}, "largest_move_of_a_host_atom_Å": 0.23, "the_cell's_moment_μB": 0, "highest_filled_orbital": {"eV": -0.6, "percent_on_the_guest": 1}, "lowest_empty_orbital": {"eV": 1.49, "percent_on_the_guest": 0}}}}, "DD-RSH-CAM": {"moments_and_shares": "Hirshfeld's and Voronoi's, in our DFT code", "by_charge": {"0": {"nearest_atoms_Å": {"S": [1.44, 2.68, 2.69, 2.69]}, "largest_move_of_a_host_atom_Å": 0.22, "the_cell's_moment_μB": 0, "highest_filled_orbital": {"eV": -0.58, "percent_on_the_guest": 1}, "lowest_empty_orbital": {"eV": 1.51, "percent_on_the_guest": 0}}}}}, "structure": {"host": {"relaxed_in": "r²SCAN+rVV10", "relaxed_by": "our DFT code", "cell": {"a": 3.175, "c": 18.585}, "sites": [["Mo", "3a", 0, 0, 0], ["S", "3a", 0, 0, 0.2497], ["S", "3a", 0, 0, 0.417]], "starting_structure": "a measured one from the Crystallography Open Database"}, "defect_in_r²SCAN+rVV10": {"supercell_vectors_Å": [[6.351, -3.667, -6.195], [0.0, 7.333, -6.195], [6.351, 3.667, 6.195]], "the_16_nearest_atoms_from_the_guest_by_charge_Å": {"0": [["S", -0.02, 0.0, -1.48], ["S", 1.58, 0.92, 1.89], ["S", -0.02, -1.85, 1.89], ["S", -1.62, 0.92, 1.89], ["S", 3.14, 0.01, -1.26], ["S", 1.58, 2.72, -1.26], ["S", 1.54, -2.76, -1.26], ["S", -1.62, 2.72, -1.26], ["S", -1.58, -2.76, -1.26], ["S", -3.18, 0.01, -1.26], ["Mo", 1.61, 0.94, -2.88], ["Mo", -0.02, -1.89, -2.87], ["Mo", -1.66, 0.94, -2.87], ["Mo", 1.56, -0.92, 3.43], ["Mo", -0.02, 1.83, 3.43], ["Mo", -1.61, -0.92, 3.43]]}}}, "notes": {"on all the methods": ["Charges from 0 to −2 were calculated, in a supercell of 48 atoms whose images lie 9.6 Å apart. There, at one mean-value k-point, away from Γ, VASP relaxed 30 defect structures with PBEsol, and then, with r²SCAN+rVV10, the best at each charge that the defect held. A relaxation stops, often at its first step in the second functional, once it is predicted to gain under 4 meV more in the first or 8 meV in the second (16 after its first step), and that gain is counted. One that runs out of steps may have up to 50 meV left. The size correction (after Kumagai and Oba) uses a static permittivity of 5.9 to 14.9 by axis. That correction takes the crystal as uniform, and served for the search's comparisons of sites, structures and spins in PBEsol and r²SCAN+rVV10, and for relaxation energies. For the formation energies and levels it was then replaced, in each functional and supercell, by a like correction for a Gaussian charge in a stack of dielectric slabs, one for each layer, with 0.7 Å of vacuum between them and the same overall permittivities. That includes a dipole across the nearest gap between layers, whose size was matched to the far atoms' potentials. None of the tests against measurements used the slabs. Of the structures in PBEsol, 12 began from random places, at a charge of 0. Where PBEsol left other forms near the best there, the lowest few were relaxed in r²SCAN+rVV10 too. Last, one in PBEsol began from the best structure of a nearby charge. That stage found no clearly lower state that is counted.", "Each layer's mean position in its plane was held, since in a supercell one defect can make whole layers slide, as it couldn't in a large crystal. No run was made at a positive charge, since the search stops where PBEsol shows no level of the defect's own for more holes, so such a state isn't ruled out.", "Only its likeliest places and some random ones were calculated, so a lower one may have been missed.", "A guest that takes a host atom's site, and leaves that atom between the others, can count as this defect too, but the search often misses such forms. The values aren't compared with those of the two as separate defects, which may cost less.", "Only the nearest neighbours are listed, so longer bonds may be left out.", "Every value leaves out spin–orbit coupling, which in r²SCAN+rVV10 narrows the host's gap by 0.03 eV (3%).", "The host was relaxed with its symmetry kept. On a coarser k-mesh that both codes took, VASP's gap with the supercell's PAW files differs from our DFT code's in HSE06 by +0.014 eV (+1.0%), and in DD-RSH-CAM by +0.005 eV (+0.4%).", "DD-RSH-CAM's share of exact exchange comes from the electronic permittivity in r²SCAN, and wasn't made self-consistent. Fitted to the screening in the random-phase approximation on r²SCAN's bands, its inverse range is 1.39 Å⁻¹.", "The search can still miss a lower structure. In 91 settled defects of a random sample, twelve further random starting structures at each charge that they held lowered the least energy at some Fermi level by over 0.1 eV in 11, in r²SCAN's first supercell. The median of those falls was 0.4 eV (17% of the gap), and the largest 1.9 eV. Counting unstable charges too, 27 of 424 states fell by over 0.1 eV. This record's values include no such further random structures.", "To scale any error here, 0.1 eV is 7% of this crystal's gap in HSE06. The tests and other runs of ours that the methods' notes cite mostly used earlier builds of the programs."], "on r²SCAN+rVV10": ["Aligned by the mean electrostatic potential, HSE06's valence-band top lies 0.29 eV below r²SCAN+rVV10's, and its conduction-band bottom 0.11 eV above r²SCAN+rVV10's, whose gap is 1.03 eV with the supercell's settings. Unless it is said below, a deep level stays put while those edges move, so its depth changes by that edge's shift.", "With r²SCAN+rVV10, VASP also relaxed the states that are stable or nearly so in a larger supercell, of 96 atoms whose images lie 12.7 Å apart, and corrected them likewise. That changed their energies by −0.01 eV at 0. In that cell they and the perfect crystal were last relaxed with four k-points in place of one, which by itself changed their energies by up to 0.01 eV. The results include those changes, while the structures are the first cell's. Any other charge takes the change of the nearest one that was repeated. Counting from the valence-band top, the first cell alone gave no level in the gap.", "The defect is neutral at every Fermi level, with no level in the gap.", "At a charge of 0, it has 1 S at 1.48 Å.", "From its element at 0 K, whatever else that would form, it costs 1.84 eV less.", "With the Fermi level at the valence-band top, the formation energy is 5.67 eV at a charge of −2. By these runs that charge is never stable, and in a larger cell the defect may not keep it.", "O₂ is taken as no richer than at 1000 K and 1 bar, and all else is at 0 K.", "The chemical potentials rest on energies at 0 K in r²SCAN+rVV10, by our DFT code, of the elements, the host and any competing phases, each relaxed within its symmetry and searched for lower magnetic states in small cells. Those phases were picked from lists of known and predicted crystals by earlier calculations and learned potentials' estimates, so one may have been missed. Unmeasured cells that seem to be only the host with a little of the guest weren't counted.", "The potentials depend on a compound of which our lists have no measured structure. If it isn't really so stable, the defect would usually cost less."], "on HSE06": ["Our DFT code then relaxed the perfect cell and two of the defect's structures in HSE06, on the same lattice but without dispersion forces. The perfect cell's atoms moved by up to 0.02 Å, which gained 0.12 eV, and the defect's structures were given the same moves beforehand. The valence-band top and the gap of 1.30 eV are HSE06's by our DFT code for the crystal's own cell, whose atoms were relaxed likewise, but on a k-mesh and with its symmetry kept. That narrowed the gap by 0.13 eV.", "At each structure's end our DFT code searched for a lower electronic state, with the net spin free. The atoms were held in that search, so it can miss a state that is lower only once they have moved. For the states that count it found none more than 0.03 eV lower.", "With r²SCAN+rVV10, VASP also relaxed the states that are stable or nearly so in a larger supercell, of 96 atoms whose images lie 12.7 Å apart, and corrected them likewise. That changed their energies by −0.01 eV at 0. In that cell they and the perfect crystal were last relaxed with four k-points in place of one, which by itself changed their energies by up to 0.01 eV. HSE06 wasn't run in that cell, and its energies at those charges are given the same changes. Any other charge takes the change of the nearest one that was repeated.", "The defect is neutral at every Fermi level, with no level found in the gap. No positive state was found to be stable in the gap. No negative state was found to be stable in the gap.", "Counting from the valence-band top, the study from r²SCAN+rVV10's energies, in HSE06's gap of 1.43 eV on r²SCAN's structure, has no level in the gap.", "At a charge of 0, it has 1 S at 1.45 Å.", "The defect's own relaxation in HSE06 gained 0.04 eV at 0 and 0.06 eV at −2."], "on DD-RSH-CAM": ["Our DFT code then relaxed the perfect cell and two of the defect's structures in DD-RSH-CAM, on the same lattice but without dispersion forces. The perfect cell's atoms moved by up to 0.02 Å, which gained 0.13 eV, and the defect's structures were given the same moves beforehand. The valence-band top and the gap of 1.32 eV are DD-RSH-CAM's by our DFT code for the crystal's own cell, whose atoms were relaxed likewise, but on a k-mesh and with its symmetry kept. That narrowed the gap by 0.13 eV. DD-RSH-CAM's share of exact exchange falls from 100% at short range to 8% at long range, which is the inverse of the crystal's electronic permittivity, and is half way between at 0.3 Å. Where a band edge is made of d levels whose shell isn't full, DD-RSH-CAM's gap can be far too wide: by 1 to 3 eV in the monoxides from MnO to NiO (Liu et al., 2020, J. Phys.: Condens. Matter 32, 015502). In our tests it is 0.7 eV too wide in TiO₂, whose shell is empty, and in LiCoO₂, whose cobalt has no moment, it is 6.5 eV where HSE06 gives 4.2.", "At each structure's end our DFT code searched for a lower electronic state, with the net spin free. The atoms were held in that search, so it can miss a state that is lower only once they have moved. For the states that count it found none more than 0.03 eV lower.", "With r²SCAN+rVV10, VASP also relaxed the states that are stable or nearly so in a larger supercell, of 96 atoms whose images lie 12.7 Å apart, and corrected them likewise. That changed their energies by −0.01 eV at 0. In that cell they and the perfect crystal were last relaxed with four k-points in place of one, which by itself changed their energies by up to 0.01 eV. DD-RSH-CAM wasn't run in that cell, and its energies at those charges are given the same changes. Any other charge takes the change of the nearest one that was repeated.", "The defect is neutral at every Fermi level, with no level found in the gap. No positive state was found to be stable in the gap. No negative state was found to be stable in the gap.", "Counting from the valence-band top, the study from r²SCAN+rVV10's energies, in HSE06's gap of 1.4 eV, has no level in the gap.", "At a charge of 0, it has 1 S at 1.44 Å.", "The defect's own relaxation in DD-RSH-CAM gained 0.06 eV at 0 and 0.08 eV at −2."]}, "run_times": ["HSE06 single point, with a search for lower states, in our DFT code (48 atoms): 464 s on 8 vCPUs (Intel Xeon).", "HSE06 relaxation, with a search for lower states, in our DFT code, 3 runs (48 to 49 atoms): 212 to 958 s each on 8 vCPUs (AMD EPYC, Intel Xeon).", "HSE06 band edges of the host in our DFT code, 2 runs (3 atoms): 19 to 20 s each on 16 vCPUs (AMD EPYC, Intel Xeon).", "HSE06 relaxation of the host's own cell in our DFT code (3 atoms): 12 s on 8 vCPUs (AMD EPYC).", "DD-RSH-CAM single point, with a search for lower states, in our DFT code (48 atoms): 1,119 s on 8 vCPUs (Intel Xeon).", "DD-RSH-CAM relaxation, with a search for lower states, in our DFT code, 3 runs (48 to 49 atoms): 225 to 1,302 s each on 8 vCPUs (AMD EPYC, Intel Xeon).", "DD-RSH-CAM band edges of the host in our DFT code, 2 runs (3 atoms): 22 to 26 s each on 16 vCPUs (Intel Xeon).", "DD-RSH-CAM relaxation of the host's own cell in our DFT code (3 atoms): 15 s on 8 vCPUs (Intel Xeon).", "HSE06 single point of a reference in our DFT code (2 atoms): 10 s on 8 vCPUs (AMD EPYC).", "r²SCAN+rVV10 single point, with a search for lower states, in our DFT code, 2 runs (48 to 49 atoms): 68 to 69 s each on 8 vCPUs (AMD EPYC).", "r²SCAN+rVV10 single point of a reference in our DFT code (2 atoms): 19 s on 8 vCPUs (AMD EPYC)."]}